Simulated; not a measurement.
{"formula": "SrCaSi2P4", "space_group": "I-4", "property": "band gap under pressure", "method": {"name": "r²SCAN, from cells of slightly less and more volume with the shape and atoms relaxed, at 0 K", "program": "dft", "known_error": "In our tests of r²SCAN on nine mostly stiff crystals without moments, the gap's dE/d ln V was on average 1.0 eV from the measured one and its dE/dP 7 meV per GPa, though a soft crystal's error per GPa can be many times that."}, "notes": ["The remaining notes are on the crystal's structure and ground state.", "The gap in r²SCAN is typically 20 to 30% too narrow, by our tests."], "caution": "Some of these results are doubtful; see the notes after them.", "values": {"gap_slope_with_pressure_meV_per_GPa": null, "gap_slope_with_log_volume_eV": null, "least_direct_gap_slope_with_log_volume_eV": 6.04, "hydrostatic_bulk_modulus_GPa": 52.5}, "structure": {"cell": {"a": 6.72, "c": 7.911}, "sites": [["Sr", "2a", 0, 0, 0], ["Ca", "2c", 0, 0.5, 0.25], ["Si", "2b", 0, 0, 0.5], ["Si", "2d", 0, 0.5, 0.75], ["P", "8g", 0.1649, 0.2437, 0.6318]], "relaxed_in": "r²SCAN", "starting_structure": "a calculated one from the Open Quantum Materials Database"}, "ground_state": {"method": "r²SCAN", "program": "dft", "energy_above_hull_meV_per_atom": 32, "band_gap_eV": 1.65, "magnetic_order": "none"}, "notes_on_the_results": {"notes": ["With 2% less and more volume (steps of 0.02 in ln V), and the shape and atoms relaxed, the pressure changes by +1.09 and −1.01 GPa, which is a bulk modulus of 52.5 GPa. Each 1% of volume changes a by 0.10% and c by 0.80%.", "The r²SCAN gap changes by −63 meV when squeezed and by +36 meV when stretched. Those make no single slope, as the bottom of the conduction bands moves to another k-point when squeezed. The squeezed side alone gives a dE/d ln V of 3.14 eV and the stretched side 1.79, and neither counts as a result.", "The least direct gap changes by −125 meV when squeezed and by +117 meV when stretched, so its dE/d ln V is 6.04 eV and its dE/dP is −115.0 meV per GPa.", "In this method a strain lowers the structure's energy, so it is mechanically unstable, and these results are for it with its symmetry kept."]}, "run_times": {"this_property": ["r²SCAN relaxation in a fixed cell, 5 runs (8 atoms, 6×6×6 k-mesh): from 4 s (1 step) to 11 s (4 steps) on 16 vCPUs (AMD EPYC), summing to 42 s.", "r²SCAN single point with band energies, 3 runs (8 atoms, 4×4×4 k-mesh, bands at 35 k-points): 11 s each on 4 vCPUs (AMD EPYC), summing to 33 s.", "Together these used 13 vCPU-minutes."]}}